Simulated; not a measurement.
{"formula": "Mg5ZnN4", "space_group": "Pmmn", "property": "Seebeck coefficient against doping and temperature", "of": {"carriers": "electrons"}, "method": {"name": "Boltzmann equation at a constant relaxation time, on HSE06's bands with spin–orbit coupling, as our own script fitted them to its levels and r²SCAN's", "program": "The DFT code and BoltzTraP2 26.3.1", "known_error": "In our only tests with gaps over 1 eV in r²SCAN, on three oxides and TiCoSb, whose gaps reach 2.2 eV, it fell short of all 14 measured coefficients, typically by a third."}, "notes": ["BoltzTraP2 interpolated the bands from 389 k-points that symmetry leaves distinct, and misses further points near the edges by about 1 meV.", "Each mass is that of one parabolic band with as many electrons and the same conductivity or Seebeck coefficient.", "The values without an axis are for grains of all orientations side by side.", "While one sign of carrier conducts, the coefficient depends on how the relaxation time changes with energy, and not on its length. The second set of values has scattering in proportion to the density of states, which in doped crystals missed measurements by more, nearly always falling short, and sometimes had the wrong sign.", "The highest power factor is sought among the dopings of 10¹⁷ to 10²¹ per cm³ that give the coefficient the carriers' own sign, and leave the Fermi level within 0.5 eV of the gap.", "Doping only moves the Fermi level in the static crystal's bands, which is crude at 10²¹ per cm³. Phonon drag and polarons are left out, and whether the crystal can be so doped or so heated isn't calculated.", "The remaining notes are on the crystal's structure and ground state.", "The gap in r²SCAN is typically 20 to 30% too narrow, by our tests."], "caution": "Some of these results are doubtful; see the notes after them.", "structure": {"origin_choice": 2, "cell": {"a": 6.704, "b": 7.053, "c": 5.134}, "sites": [["Mg", "2a", 0.25, 0.25, 0.2218], ["Mg", "8g", 0.0025, 0.0497, 0.7488], ["Zn", "2b", 0.25, 0.75, 0.7751], ["N", "4e", 0.25, 0.0013, 0.0022], ["N", "4f", 0.0007, 0.25, 0.4514]], "relaxed_in": "r²SCAN", "starting_structure": "a calculated one from the Alexandria database"}, "values": {"net_doping_per_cm3": [1e+18, 1e+19, 1e+20, 1e+21], "seebeck_coefficient_microvolt_per_K": {"300 K": [-288, -116, -30, null], "600 K": [-377, -189, -60, null], "900 K": [-432, -239, -88, null]}, "seebeck_coefficient_with_scattering_by_density_of_states_microvolt_per_K": {"300 K": [-240, -81, -14, null], "600 K": [-326, -143, -29, null], "900 K": [-377, -187, -47, null]}, "seebeck_coefficient_by_axis_microvolt_per_K": {"a": {"300 K": [-288, -115, -30, null], "600 K": [-376, -188, -60, null], "900 K": [-430, -238, -87, null]}, "b": {"300 K": [-289, -117, -31, null], "600 K": [-378, -190, -61, null], "900 K": [-432, -240, -89, null]}, "c": {"300 K": [-289, -116, -30, null], "600 K": [-377, -190, -60, null], "900 K": [-432, -240, -88, null]}}, "conductivity_over_relaxation_time_1e18_per_ohm_m_s": {"300 K": [0.14, 1.3, 11, null], "600 K": [0.13, 1.3, 11, null], "900 K": [0.13, 1.2, 11, null]}, "conductivity_over_relaxation_time_by_axis_1e18_per_ohm_m_s": {"a": {"300 K": [0.12, 1.2, 9.7, null], "600 K": [0.12, 1.1, 9.6, null], "900 K": [0.11, 1.1, 9.4, null]}, "b": {"300 K": [0.16, 1.5, 13, null], "600 K": [0.15, 1.5, 13, null], "900 K": [0.14, 1.4, 12, null]}, "c": {"300 K": [0.13, 1.3, 11, null], "600 K": [0.13, 1.2, 11, null], "900 K": [0.12, 1.2, 10, null]}}, "fermi_level_above_the_conduction_band_bottom_eV": {"300 K": [-0.02, 0.08, 0.35, null], "600 K": [-0.09, 0.05, 0.34, null], "900 K": [-0.19, 0.0, 0.33, null]}, "conductivity_mass_in_electron_masses": {"300 K": [0.2, 0.21, 0.25, null], "600 K": [0.21, 0.22, 0.26, null], "900 K": [0.22, 0.23, 0.26, null]}, "seebeck_mass_in_electron_masses": {"300 K": [0.2, 0.2, 0.22, null], "600 K": [0.2, 0.2, 0.22, null], "900 K": [0.21, 0.21, 0.22, null]}, "highest_power_factor_over_relaxation_time_1e10_W_per_m_K2_s": {"300 K": 1.8, "600 K": 5.0, "900 K": 9.0}, "doping_at_that_power_factor_per_cm3": {"300 K": 8e+18, "600 K": 2e+19, "900 K": 4e+19}, "seebeck_coefficient_at_that_power_factor_microvolt_per_K": {"300 K": -133, "600 K": -136, "900 K": -134}, "gap_of_these_bands_eV": 2.05}, "ground_state": {"method": "r²SCAN", "program": "dft", "energy_above_hull_meV_per_atom": 98, "magnetic_order": "none"}, "notes_on_the_results": {"notes": ["The bands are r²SCAN's, corrected by a fit to HSE06's own levels at 39 k-points. Near the edges the fit misses a point that is left out of it by about 4 meV, on average.", "The bands have a gap of 2.05 eV, against a gap of 1.42 eV in r²SCAN with spin–orbit coupling.", "Within 0.3 eV of their bottom, the conduction bands have minima at Γ (one valley).", "A null Seebeck coefficient at one doping is where the Fermi level would lie over 0.5 eV beyond the gap, which wasn't calculated."]}, "run_times": {"this_property": ["r²SCAN+SOC single point with band energies, 10 runs (20 atoms, 48 k-points): from 8 s (bands at 3 k-points) to 37 s (bands at 84 k-points) on 16 vCPUs (AMD EPYC), summing to 3.9 min.", "Gaussian-process model of a hybrid's correction to the bands, 3 runs: 2 to 3 s each on 4 vCPUs (Intel Xeon), summing to 7 s.", "HSE06+SOC single point with band energies, 3 runs (20 atoms, 16 k-points, light settings): from 83 s (bands at 9 k-points) to 87 s (bands at 12 k-points) on 16 vCPUs (AMD EPYC), summing to 4.2 min.", "BoltzTraP2, band interpolation and Boltzmann transport (20 atoms, 10 bands, 389 irreducible k-points): 11 s on 4 vCPUs (Intel Xeon).", "BoltzTraP2, band interpolation and search for valleys (20 atoms, 10 bands, 389 irreducible k-points): 10 s on 4 vCPUs (Intel Xeon).", "Together these used 2.2 vCPU-hours."]}}